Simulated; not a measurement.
{"formula": "TiMnSn", "space_group": "P6_3/mmc", "property": "magnetocrystalline anisotropy and orbital moments", "method": {"name": "r²SCAN with spin–orbit coupling, in the projected form, by second variation, summed by tetrahedra", "program": "dft", "known_error": "On 20 ferromagnetic metals in our tests, given their measured structures and orders, it had the measured easy direction for 16 and the anisotropy constant within a factor of two for 10, but another order can reverse its sign. r²SCAN has no unique form for spins that can tilt. On 60 random magnets with small cells, in the DFT code but with smearing, older PAW data and coarser k-meshes, the spin–orbit part in its multicollinear form, which we trust less, differed from the projected form's by a median of 21%, and had the other sign for 6. In the projected form, second variation came within 10% of self-consistent runs for 56 of the 58 of those that had both."}, "notes": ["These values belong to the calculated collinear order, which may well not be the real one, and another order would have others.", "In the calculated order, spins are parallel out to 2.89 Å, and opposed in all of the Mn–Ti pairs at 3.02 Å and in none of the Mn–Mn pairs at 3.92 Å. The real crystal's pattern can be another.", "The anisotropy field is 2K/M, the magnetic hardness is √(K/μ₀M²), and the bound on the energy product is for a coercivity as large as that field.", "The anisotropy is for 0 K, and includes the dipolar energy. We haven't tested the orbital moments against measurements.", "The remaining notes are on the crystal's structure and ground state.", "r²SCAN can give a metal moments that are too large, or that the real one lacks, and can choose the wrong order.", "r²SCAN's large moments on Mn made several metals' volumes over 5% too large in our tests."], "caution": "Some of these results are doubtful; see the notes after them.", "structure": {"cell": {"a": 4.601, "c": 5.775}, "sites": [["Ti", "2a", 0, 0, 0], ["Mn", "2c", "1/3", "2/3", 0.25], ["Sn", "2d", "1/3", "2/3", 0.75]], "relaxed_in": "r²SCAN", "starting_structure": "a calculated one from the Alexandria database"}, "values": {"anisotropy_constant_MJ_per_m3": 0.11, "anisotropy_energy_meV_per_magnetic_atom": 0.019, "easy_axis": "c", "direction_is_clear_of_the_k_point_error": true, "anisotropy_field_T": 0.61, "magnetic_hardness_parameter": 0.81, "bound_on_the_energy_product_kJ_per_m3": 43, "spin_magnetisation_T": 0.46, "orbital_moments_μB": {"spins along c": {"Ti": -0.021, "Mn": 0.022}, "spins along a": {"Ti": -0.025, "Mn": 0.02}}}, "ground_state": {"method": "r²SCAN", "program": "dft", "energy_above_hull_meV_per_atom": 0, "magnetic_order": "ferrimagnetic"}, "notes_on_the_results": {"notes": ["Spin–orbit coupling is added to the collinear state by second variation. In r²SCAN the spin moments within atomic spheres are Ti −1.26, Mn 3.61 μB. The magnetic atoms are taken to be those of Ti and Mn.", "The easy axis is c. Spins at right angles to it, along a, cost 0.0187 meV per magnetic atom more, so K = 0.113 MJ/m³, to within about 0.023 from the k-points and how they are summed.", "In meV per magnetic atom, the energy along a less that along c is made of −0.0090 from spin–orbit coupling in second variation with smearing, +0.0075 from removing the smearing and +0.0202 from the dipolar fields between the atoms (without a sample's shape). Half the change in each element's spin–orbit energy is Ti −0.0035, Mn +0.0287, Sn −0.0329. That splits what two elements cause together equally between them, and would add up to the first part if second order were exact. The shares leave out what removing the smearing adds, so they are at best a rough guide to which element causes the anisotropy.", "Orbital moments are means over a site's atoms, projected on orthogonalised (Löwdin) atomic orbitals, in second variation, and positive where parallel to the atom's spin.", "The elements' parts nearly cancel, so second variation may be far off a self-consistent result.", "The dipolar part is summed over the spin density of the run without spin–orbit coupling. It leaves out each atom's field on itself, taking an atom to be all the points that lie nearest to it. With touching spheres as the atoms, it would be +0.0211 meV per magnetic atom, in place of +0.0202.", "In its projected form, r²SCAN sees the spin density only along the direction that is being tested, so a tilt of the spins away from that direction has no exchange field.", "The finest k-mesh has 3,584 points. The directions' energies are summed on it by tetrahedra, which have no smearing but converge more slowly with the k-mesh. The density, the spin and orbital moments and the elements' shares have a Gaussian smearing of 0.1 eV. The PAW data and the cutoff, of 528 eV, are the defaults of the DFT code."]}, "run_times": {"this_property": ["r²SCAN single point (6 atoms, 448 k-points, spin-polarised): 13 s on 4 vCPUs (Intel Xeon).", "NumPy and SciPy, dipolar sum over the spin density: 4 s on 4 vCPUs (Intel Xeon).", "r²SCAN single point with force-theorem magnetic anisotropy, continued from the converged state (6 atoms, 448 k-points, 3,584-point k-mesh for the non-self-consistent bands, spin-polarised): 89 s on 4 vCPUs (Intel Xeon).", "Together these used 7.1 vCPU-minutes."]}}